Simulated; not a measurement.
{"formula": "MgZnSe2", "space_group": "P3m1", "property": "point defect", "of": {"defect": "Zn vacancy"}, "method": {"name": "HSE06 supercell at one k-point, with the atoms held where r²SCAN+rVV10 left them after a search in PBEsol, and corrected for its size", "program": "VASP 6.6.1, with our DFT code for the band gap and the permittivities, and pydefect 0.10.1 for the correction", "known_error": "This sort of defect wasn't checked systematically, but donors' levels deeper than 0.1 eV were 0.3 eV from measured ones on average, and anion vacancies' 0.5 eV; it binds localised holes less deeply than our study in r²SCAN, by up to 2 eV in the widest gaps."}, "notes": ["Charges from +4 to −2 were calculated, in a supercell of 48 atoms whose images lie 10.6 Å apart. There, at one mean-value k-point, away from Γ, VASP relaxed 32 defect structures with PBEsol, and then, with r²SCAN+rVV10, the best at each charge that the defect held. A relaxation stops, often at its first step in the second functional, once it is predicted to gain under 4 meV more in the first or 8 meV in the second, and that gain is counted. One that runs out of steps may have up to 50 meV left. The size correction (after Kumagai and Oba) uses a static permittivity of 8.0 to 8.1 by axis.", "VASP then ran HSE06 on six of the defect's structures and on the perfect cell, with the atoms held. Those are the states that were stable in r²SCAN or might become so, and the hybrid hasn't tested any other charge. The valence-band top is the perfect cell's highest level, moved by r²SCAN's step from its k-point to the true top, and the gap of 2.8 eV is HSE06's by our DFT code.", "The remaining notes are on the crystal's structure and ground state.", "The gap in r²SCAN+rVV10 is typically 20 to 30% too narrow, by our tests."], "caution": "Some of these results are doubtful; see the notes after them.", "values": {"host_band_gap_eV": 2.77, "stable_charges": [2, 0, -2], "further_charges_may_be_stable": true, "transition_levels": [{"charges": "+2/0", "above_valence_band_eV": 0.73, "below_conduction_band_eV": 2.05}, {"charges": "0/-2", "above_valence_band_eV": 1.12, "below_conduction_band_eV": 1.65}]}, "structure": {"cell": {"a": 4.086, "c": 6.706}, "sites": [["Mg", "1a", 0, 0, 0], ["Zn", "1b", "1/3", "2/3", 0.4989], ["Se", "1a", 0, 0, 0.6157], ["Se", "1b", "1/3", "2/3", 0.1341]], "relaxed_in": "r²SCAN+rVV10", "starting_structure": "a calculated one from the Open Quantum Materials Database"}, "ground_state": {"method": "r²SCAN+rVV10", "program": "our DFT code", "energy_above_hull_meV_per_atom": 33, "magnetic_order": "none"}, "notes_on_the_results": {"notes": ["As the Fermi level rises through the gap, the defect's charge goes from +2 to 0, then −2. (+2/0) lies 0.73 eV above the valence-band top and 2.05 eV below the conduction-band bottom. It takes more than one electron at once, and there the charge +1 lies at most 0.73 eV higher (which is what a free hole adds to the charge of 0), so the size of any negative U isn't known. (0/−2) lies 1.12 eV above the valence-band top and 1.65 eV below the conduction-band bottom. It takes more than one electron at once, but there the charge −1 lies 0.03 eV higher, so near that a negative U isn't shown.", "Counting from the valence-band top, the study from r²SCAN+rVV10's energies, in the same gap, has (+2/−1) unsettled at 0.58 eV; (−1/−2) at 1.52 eV. That study's energy at a charge of −1 isn't plain r²SCAN's, whose self-interaction tends to spread a carrier. The trapped hole's energy is taken from its orbital, as calculated in the same structure without that carrier.", "At a charge of −2, its 4 nearest Se (at first 2.45 to 2.49 Å away) move about 0.05 Å inwards. At a charge of 0, its 4 nearest Se (at first 2.45 to 2.49 Å away) move by up to 0.5 Å inwards, and two Se have formed a bond of 2.43 Å. At a charge of +2, one Se atom nearby moves 3.1 Å, into the empty site, and then has 3 Se at 2.49 to 2.63 Å.", "With self-interaction taken out, the study in r²SCAN traps a hole 1.52 eV from the valence-band top, at a charge of −1. Methods can differ by half an eV or more on such a carrier, even on one structure.", "At a charge of +4, +2, +1 and 0 at least one starting structure didn't settle, or rearranged the whole cell, and is left out. At a charge of 0 or above, the vacancy's holes can bond the anions around it in many ways. So further starting structures brought those anions together, or moved one towards the empty site. The most promising new structures, if any, were also relaxed in r²SCAN+rVV10, and count where it finds them clearly lower. A still lower one isn't ruled out.", "At a charge of +2 it has in effect become Se on Zn's site beside a vacancy of Se. No barrier to that change was calculated, so a plain vacancy may persist, with other levels. Only the nearest neighbours are listed, so longer bonds may be left out.", "HSE06 often makes so wide a gap too narrow, by a few tenths of an eV or, in the widest, by over 2 eV, so levels may lie further from one edge or both than is given, and one just inside the true gap may be missed.", "The remaining notes are on the crystal's structure and ground state.", "Another structure of this formula, one from Alexandria in space group Pna2_1, lies 9 meV per atom below the crystal."]}, "run_times": {"this_property": ["Our DFT code, r²SCAN single point, 2 runs (4 atoms): 5 s (450 k-points) and 6 s (144 k-points) on 4 vCPUs (AMD EPYC).", "Our DFT code, r²SCAN single point with band energies, 2 runs (4 atoms, 144 k-points): 4 s (bands at 4 k-points) and 6 s (bands at 82 k-points) on 4 vCPUs (AMD EPYC).", "Our DFT code, HSE06 single point (4 atoms, 144 k-points): 14 s on 16 vCPUs (AMD EPYC).", "Our DFT code, r²SCAN single point with band energies (4 atoms, 240 k-points, bands at 4 k-points): 7 s on 4 vCPUs (AMD EPYC).", "Our DFT code, r²SCAN DFPT Γ-point phonons, permittivity and Born charges with their ground state (4 atoms, 196 k-points, further k-points of its own for the field's response): 58 s on 4 vCPUs (AMD EPYC).", "pydefect, finite-size charge corrections, 42 runs: 2 to 3 s each on 4 vCPUs (AMD EPYC), summing to 93 s.", "Its runs, timed or not, include those on the perfect crystal, and the semilocal search for the defect's structures."]}}